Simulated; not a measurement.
{"formula": "Cu2HgSiS4", "space_group": "I-42m", "property": "infrared spectrum", "method": {"name": "r²SCAN, from the harmonic vibrations at Γ and the Born charges", "program": "dft", "known_error": "In our tests of r²SCAN on 200 measured infrared and Raman lines of 41 crystals, half of the frequencies were within 1.6% and nine in ten within 7%, soft ones worst, but no intensity was compared with a measurement."}, "notes": ["By symmetry, the optical modes are 2A1 + 2B1, seen in Raman spectra alone; 4B2 + 6E, seen in both Raman and infrared spectra; and A2, seen in neither.", "Only a few kinds of bond are examined in naming a mode's motion, so it may also stretch others.", "The lines are at their harmonic, transverse frequencies. Stability away from Γ wasn't calculated. Intensities are areas, averaged over directions and for a mole of the formula as it's written. A relative one has the largest as 100, and is null where symmetry forbids the line. Brackets give the direction of the field that is absorbed. Only the main shares of the kinetic energy are given.", "The values leave out spin–orbit coupling.", "The remaining notes are on the crystal's structure and ground state.", "r²SCAN puts Cu's and Ag's filled d levels too high, so such a compound's gap is typically 0.6 to 1.1 eV too narrow, and can close."], "structure": {"cell": {"a": 5.467, "c": 10.276}, "sites": [["Cu", "4d", 0, 0.5, 0.25], ["Hg", "2a", 0, 0, 0], ["Si", "2b", 0, 0, 0.5], ["S", "8i", 0.2167, 0.2167, 0.3692]], "relaxed_in": "r²SCAN", "starting_structure": "a calculated one from the Alexandria database"}, "values": {"infrared_active_lines": 10, "strongest_line_cm-1": 471, "its_intensity_km_per_mol": 1449, "total_intensity_km_per_mol": 2589, "highest_polar_longitudinal_frequency_cm-1": 521, "lines": [{"frequency_cm-1": 45, "symmetry": "E (⊥ c)", "relative_intensity": 2, "raman_active": true, "kinetic_energy": "Hg 46%, Cu 39%, S 15%"}, {"frequency_cm-1": 56, "symmetry": "B2 (∥ c)", "relative_intensity": 0, "raman_active": true, "kinetic_energy": "Hg 56%, Cu 18%, S 16%"}, {"frequency_cm-1": 80, "symmetry": "B1", "relative_intensity": null, "raman_active": true, "kinetic_energy": "Cu 93%"}, {"frequency_cm-1": 114, "symmetry": "E (⊥ c)", "relative_intensity": 0, "raman_active": true, "kinetic_energy": "Cu 88%"}, {"frequency_cm-1": 156, "symmetry": "B2 (∥ c)", "relative_intensity": 5, "raman_active": true, "kinetic_energy": "Cu 56%, S 34%"}, {"frequency_cm-1": 164, "symmetry": "E (⊥ c)", "relative_intensity": 21, "raman_active": true, "kinetic_energy": "S 45%, Cu 30%, Si 17%"}, {"frequency_cm-1": 257, "symmetry": "E (⊥ c)", "relative_intensity": 7, "raman_active": true, "kinetic_energy": "S 89%"}, {"frequency_cm-1": 274, "symmetry": "A2", "relative_intensity": null, "raman_active": false, "kinetic_energy": "S 100%"}, {"frequency_cm-1": 278, "symmetry": "E (⊥ c)", "relative_intensity": 10, "raman_active": true, "kinetic_energy": "S 78%"}, {"frequency_cm-1": 287, "symmetry": "A1", "relative_intensity": null, "raman_active": true, "kinetic_energy": "S 100%"}, {"frequency_cm-1": 293, "symmetry": "B2 (∥ c)", "relative_intensity": 7, "raman_active": true, "kinetic_energy": "S 87%"}, {"frequency_cm-1": 296, "symmetry": "B1", "relative_intensity": null, "raman_active": true, "kinetic_energy": "S 93%"}, {"frequency_cm-1": 380, "symmetry": "A1", "relative_intensity": null, "raman_active": true, "kinetic_energy": "S 100%"}, {"frequency_cm-1": 471, "symmetry": "E (⊥ c)", "relative_intensity": 100, "raman_active": true, "kinetic_energy": "Si 60%, S 40%", "motion": "stretches Si–S"}, {"frequency_cm-1": 504, "symmetry": "B2 (∥ c)", "relative_intensity": 27, "raman_active": true, "kinetic_energy": "Si 64%, S 36%", "motion": "stretches Si–S"}]}, "ground_state": {"method": "r²SCAN", "program": "dft", "energy_above_hull_meV_per_atom": 0, "magnetic_order": "none"}, "notes_on_the_results": {"notes": ["The Born charges, as means over directions and each element's atoms, are 0.80 for Cu, 2.67 for Hg, 3.00 for Si and −1.82 for S. A line's dipole needn't follow from the mean Born charges, since their principal values run from 2.00 to 3.01 for Hg and from −3.00 to −0.98 for S."]}, "run_times": {"this_property": ["r²SCAN DFPT Γ-point phonons, permittivity and Born charges with their ground state (8 atoms, 245 k-points, 980-point k-mesh for the density and further k-points of its own for the field's response): 65 s on 16 vCPUs (AMD EPYC)."]}}